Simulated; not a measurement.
{"formula": "PrPmV2O8", "space_group": "I-4m2", "property": "relaxed structure and formation energy", "method": {"name": "r²SCAN", "program": "our DFT code", "known_error": "On compounds of trivalent lanthanides with 4f in the core in our tests, it missed measured volumes by 1.5% and five formation enthalpies by 0.1 eV per atom on average. Its competing phases and elements may have used any of our builds. Put on one zero, their energies agreed within 0.13 meV per atom in nine of ten, but about one magnetic run in fifty ended in another state."}, "notes": ["A learned potential took the relaxation's first steps, and DFT finished it. No distortion of lower symmetry was looked for, except any that an order of spins or orbitals brings, so the crystal may be unstable against one.", "The hull is built from a list of measured and predicted phases of these elements, in the same method. Most of those were relaxed by a learned potential and then loosely by DFT, which in a few left the potential's cell as it was.", "The density takes Pm's mass number as 145.", "A label such as V1 counts that element's sites, in the structure's order.", "Our list of phases has no other structure of this formula, so none was compared.", "Pr and Pm are calculated as trivalent, with their 4f electrons held in the core, so those moments and levels are left out. Their PAW files are pslibrary's, regenerated with an added f projector that was set by agreement with VASP.", "Holding 4f in the core leaves false steps in formation energy from one lanthanide to the next. In our tests against measurement, and relative to La₂O₃, the sesquioxides in plain r²SCAN are bound too weakly by 0.4 eV for each Pr, 0.25 for Nd and 0.1 for Sm, and too strongly by up to 0.1 for Tb to Er and 0.2 for Tm. Gd's and Lu's, with 4f in the valence, are 0.15 and 0.2 too weak on that scale. The steps are smaller in alloys. The energy above the hull mostly cancels these steps. A frozen 4f shell overstates the lanthanides' contraction. In our r²SCAN tests against measured cells, insulators' volumes were typically 2% too large with Pr or Nd and 1 to 2% too small with Dy to Tm, against 0.5% too large with Y, La or Lu. Pr's filled 4f level can really lie above the anions' bands, and narrow the gap greatly. Pr₂O₃'s measured optical gap is 3.9 eV (quoted by Boust et al., arXiv:2110.00400), while in our test HSE06 gave 5.3 with Pr's 4f shell frozen.", "Promethium has no stable isotope, so this crystal is radioactive.", "The gap in r²SCAN is usually too narrow, unless a real 4f level lies inside it."], "values": {"formation_energy_eV_per_atom": -3.248, "energy_above_hull_meV_per_atom": 2, "band_gap_eV": 3.38, "gap_is_direct": true, "least_direct_gap_eV": 3.38, "density_g_per_cm3": 4.9, "volume_Å3_per_atom": 14.55, "magnetic_order_without_4f_moments": "none", "dimensions_of_bonding": 3, "is_polar": false, "nearest_neighbours_Å": {"V–O": 1.71, "Pm–O": 2.41, "Pr–O": 2.43}, "neighbours": {"Pr": "8 O (4 at 2.43 and 4 at 2.52 Å)", "Pm": "8 O (4 at 2.41 and 4 at 2.49 Å) [distorted PmO₈ triangular dodecahedron]", "V1": "4 O at 1.71 Å [VO₄ tetrahedron, angles 102 to 113°]", "V2": "4 O at 1.71 Å [VO₄ tetrahedron, angles 100 to 114°]", "O1": "1 V at 1.71 Å, 1 Pm at 2.41 Å and 1 Pr at 2.52 Å", "O2": "1 V at 1.71 Å, 1 Pr at 2.43 Å and 1 Pm at 2.49 Å"}, "shortest_distances_of_other_pairs_Å": {"Pr–V": 3.22, "Pm–V": 3.22}, "lowest_mixture_of_other_formulas": [{"formula": "PmVO4", "space_group": "I4_1/amd", "share_of_atoms": 0.5, "formation_energy_eV_per_atom": -3.267, "structure_is_by_analogy": true}, {"formula": "PrVO4", "space_group": "I4_1/amd", "share_of_atoms": 0.5, "formation_energy_eV_per_atom": -3.234, "structure_is_from": "the Materials Project"}], "energy_above_that_mixture_meV_per_atom": 2}, "structure": {"cell": {"a": 7.365, "c": 6.44}, "sites": [["Pr", "2a", 0, 0, 0], ["Pm", "2c", 0, 0.5, 0.25], ["V", "2b", 0, 0, 0.5], ["V", "2d", 0, 0.5, 0.75], ["O", "8i", 0.1806, 0, 0.667], ["O", "8i", 0.3222, 0, 0.0796]], "relaxed_in": "r²SCAN", "before_relaxation": {"source": "a calculated one from the Alexandria database", "space_group": "I-4m2", "cell": {"a": 7.435, "c": 6.502}, "sites": [["Pr", "2a", 0, 0, 0], ["Pm", "2c", 0, 0.5, 0.25], ["V", "2b", 0, 0, 0.5], ["V", "2d", 0, 0.5, 0.75], ["O", "8i", 0.1815, 0, 0.6697], ["O", "8i", 0.3211, 0, 0.0772]]}}, "notes_on_the_results": {"notes": ["Through its 8 O, Pr shares edges with 4 Pm and 2 V, and corners with 4 V. Through its 8 O, Pm shares edges with 4 Pr and 2 V, and corners with 4 V. Through its 4 O, V1 shares edges with 2 Pr, and corners with 4 Pm. Through its 4 O, V2 shares edges with 2 Pm, and corners with 4 Pr.", "The formation energy is relative to double hcp Pr, double hcp Pm, bcc V and O₂ molecules.", "No moments survive from a start with parallel spins.", "The band gap is direct, at Γ."]}, "run_times": {"relaxation_and_ground_state": ["The learned potential PET-OMat, first guess at the structure, which DFT may not use (12 atoms): 9 s on 4 vCPUs (Intel Xeon).", "Our DFT code, r²SCAN single point, 2 runs (12 atoms): 12 s (45 k-points, spin-polarised) and 24 s (6×6×6 k-mesh) on 4 vCPUs (Intel Xeon).", "Our DFT code, r²SCAN relaxation (12 atoms, 45 k-points, 6 steps): 15 s on 4 vCPUs (Intel Xeon).", "Our DFT code, r²SCAN single point with band energies, 3 runs (12 atoms, 45 k-points): from 10 s (bands at 10 k-points) to 19 s (bands at 60 k-points) on 4 vCPUs (Intel Xeon), summing to 40 s.", "Together these used 6.7 vCPU-minutes."]}}